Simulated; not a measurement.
{"formula": "Gd6RuSi2S14", "space_group": "P3", "property": "relaxed structure and formation energy", "method": {"name": "r²SCAN", "program": "dft", "known_error": "On compounds other than oxides and halides in our tests, it missed measured formation enthalpies by 0.06 eV per atom and volumes by 1.6% on average. Its competing phases and elements may have used any of our builds. Put on one zero, their energies agreed within 0.13 meV per atom in nine of ten, but about one magnetic run in fifty ended in another state."}, "notes": ["A learned potential took the relaxation's first steps, and DFT finished it. No distortion of lower symmetry was looked for, except any that an order of spins or orbitals brings, so the crystal may be unstable against one.", "The hull is built from a list of measured and predicted phases of these elements, in the same method. Most of those were relaxed by a learned potential and then loosely by DFT, which in a few left the potential's cell as it was.", "In our tests the cohesive energies of 22 transition metals missed by 0.4 eV per atom on average, and a compound carries its elements' errors in proportion.", "A label such as Gd1 counts that element's sites, in the structure's order.", "Our list of phases has no other structure of this formula, so none was compared.", "The gap in r²SCAN is typically 20 to 30% too narrow, by our tests.", "r²SCAN can choose the wrong magnetic order, or give one to a crystal that really has none."], "caution": "Some of these results are doubtful; see the notes after them.", "values": {"formation_energy_eV_per_atom": -1.812, "energy_above_hull_meV_per_atom": 0, "cohesive_energy_eV_per_atom": 5.34, "band_gap_eV": 1.36, "gap_is_direct": false, "least_direct_gap_eV": 1.38, "density_g_per_cm3": 5.33, "volume_Å3_per_atom": 20.99, "magnetic_order": "ferrimagnetic", "kind_of_order_is_decided_in_this_method": false, "net_moment_μB_per_formula_unit": 14.0, "dimensions_of_bonding": 3, "is_polar": true, "nearest_neighbours_Å": {"Si–S": 2.09, "Ru–S": 2.47, "Gd–S": 2.71}, "neighbours": {"Gd1": "8 S at 2.71 to 3.01 Å", "Gd2": "8 S at 2.72 to 3.26 Å and 1 Ru at 3.33 Å", "Ru": "6 S (3 at 2.47 and 3 at 2.48 Å) and 3 Gd at 3.33 Å [RuS₆ octahedron, angles 85 to 95°]", "Si1 and Si2": "4 S at 2.09 to 2.13 Å [SiS₄ tetrahedron, angles 106 to 113°]", "S1, S2, S4 and S6": "1 Si at 2.09 to 2.13 Å and 3 Gd at 2.80 to 3.01 Å", "S3": "1 Ru at 2.47 Å and 4 Gd at 2.72 to 3.01 Å", "S5": "1 Ru at 2.48 Å and 4 Gd (3 at 2.71 to 2.78 and 1 at 3.26 Å)"}, "shortest_distances_of_other_pairs_Å": {"Gd–Si": 3.57}, "lowest_mixture_of_other_formulas": [{"formula": "Gd4Si3S12", "space_group": "P2_1/c", "share_of_atoms": 0.482, "formation_energy_eV_per_atom": -1.624, "structure_is_from": "the Materials Project"}, {"formula": "Gd2S3", "space_group": "Pnma", "share_of_atoms": 0.399, "formation_energy_eV_per_atom": -2.356, "structure_is_from": "the Materials Project"}, {"formula": "RuS2", "space_group": "Pa-3", "share_of_atoms": 0.098, "formation_energy_eV_per_atom": -0.703, "structure_is_from": "the Materials Project"}, {"formula": "RuSi", "space_group": "P2_13", "share_of_atoms": 0.022, "formation_energy_eV_per_atom": -0.66, "structure_is_from": "the Materials Project"}], "energy_above_that_mixture_meV_per_atom": -8}, "structure": {"cell": {"a": 9.904, "c": 5.685}, "sites": [["Gd", "3d", 0.127, 0.3541, 0], ["Gd", "3d", 0.356, 0.2285, 0.492], ["Ru", "1a", 0, 0, 0.2731], ["Si", "1b", "1/3", "2/3", 0.4065], ["Si", "1c", "2/3", "1/3", 0.9111], ["S", "1b", "1/3", "2/3", 0.7747], ["S", "1c", "2/3", "1/3", 0.2795], ["S", "3d", 0.0849, 0.2425, 0.4988], ["S", "3d", 0.1073, 0.5837, 0.2612], ["S", "3d", 0.2405, 0.1518, 0.0371], ["S", "3d", 0.5214, 0.1071, 0.7666]], "relaxed_in": "r²SCAN", "before_relaxation": {"source": "a guess, made by putting other elements into another crystal's structure, and relaxing or resizing it with learned potentials", "space_group": "P3", "cell": {"a": 9.926, "c": 5.694}, "sites": [["Gd", "3d", 0.1259, 0.3542, 0], ["Gd", "3d", 0.3566, 0.23, 0.4903], ["Ru", "1a", 0, 0, 0.2694], ["Si", "1b", "1/3", "2/3", 0.4063], ["Si", "1c", "2/3", "1/3", 0.9097], ["S", "1b", "1/3", "2/3", 0.7737], ["S", "1c", "2/3", "1/3", 0.2774], ["S", "3d", 0.0841, 0.2417, 0.4956], ["S", "3d", 0.108, 0.5847, 0.2606], ["S", "3d", 0.2408, 0.1529, 0.0343], ["S", "3d", 0.5216, 0.1077, 0.7653]]}}, "notes_on_the_results": {"notes": ["Through its 8 S, each Gd shares faces with 2 Gd and 1 Ru, edges with 4 Gd and 1 Si, and corners with 6 Gd, 1 Ru and 2 Si. Through its 6 S, Ru shares faces with 6 Gd, and corners with 6 Gd. Through its 4 S, each Si shares edges with 3 Gd, and corners with 6 Gd.", "The formation energy is relative to ferromagnetic hcp Gd, hcp Ru, diamond Si and orthorhombic S₈.", "The relaxed crystal is itself among the listed phases, one built by analogy with a form of Y₆MnSi₂S₁₄.", "The magnetic order is undecided, since the lowest states are too close to rank with confidence.", "The gap depends on the order: in r²SCAN and on the same k-points, another state, with opposed spins and no net moment, has a gap that is 0.06 eV wider.", "Both edges of the gap belong to the majority spin. The least direct gap within one spin lies at M."]}, "run_times": {"relaxation_and_ground_state": ["The learned potential PET-OMat, first guess at the structure, which DFT may not use (23 atoms): 12 s on 4 vCPUs (AMD EPYC).", "r²SCAN single point, 3 runs (23 atoms, spin-polarised): from 32 s (16 k-points, light settings) to 61 s (24 k-points) on 4 vCPUs (Intel Xeon), summing to 2.1 min.", "r²SCAN single point, 20 runs (spin-polarised): from 9 s (46 atoms, 2×2×2 k-mesh, light settings) to 4.7 min (46 atoms, 4×4×4 k-mesh) on 16 vCPUs, summing to 16 min.", "r²SCAN relaxation (23 atoms, 24 k-points, spin-polarised, 6 steps): 20 s on 16 vCPUs (AMD EPYC).", "r²SCAN single point with band energies, 2 runs (23 atoms, 128 k-points, spin-polarised): 2.5 min (bands at 19 k-points) and 3.8 min (bands at 76 k-points) on 16 vCPUs (Intel Xeon).", "Together these used 6.0 vCPU-hours."]}}